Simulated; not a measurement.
{"formula": "Li2EuGeSe2S2", "space_group": "C2", "property": "effective masses", "method": {"name": "r²SCAN without spin–orbit coupling or phonons, as the bare bands' conductivity masses, averaged over each edge's carriers at 300 K", "program": "The DFT code and BoltzTraP2 26.3.1", "known_error": "We have no test on magnets or on bands as narrow as its holes', whose masses depend strongly on the functional, and whose real carriers often hop as small polarons."}, "notes": ["A carrier's mass is the harmonic mean over directions.", "The distance to the next band is the least at one k-point, among the states within 0.1 eV of the edge.", "Spin–orbit coupling on its heavy atoms can change the masses markedly.", "The moments are held in their order, which a real crystal may have lost at 300 K. Another order, even of nearly the same energy, can halve or double a heavy mass.", "Values are capped at 50 mₑ. A heavier mass is only rough, and the interpolation's noise can make it far too light.", "r²SCAN puts europium's filled 4f states too high, so the holes here may be theirs where a real crystal's aren't.", "The remaining notes are on the crystal's structure and ground state.", "r²SCAN can make the volume of a compound of divalent Eu 5% too small.", "r²SCAN puts europium's filled 4f states too high, so the real gap may be much wider than r²SCAN's.", "r²SCAN can choose the wrong magnetic order, or give one to a crystal that really has none."], "caution": "Some of these results are doubtful; see the notes after them.", "structure": {"cell": {"a": 10.272, "b": 6.707, "c": 6.708, "beta": 129.86}, "sites": [["Li", "4c", 0.2496, 0, 0.2658], ["Eu", "2a", 0, 0.4934, 0], ["Ge", "2b", 0, 0.0146, 0.5], ["Se", "4c", 0.1652, 0.8045, 0.8659], ["S", "4c", 0.164, 0.2023, 0.4675]], "relaxed_in": "r²SCAN", "starting_structure": "a calculated one from the Open Quantum Materials Database"}, "values": {"electron_mass_mₑ": 0.48, "electron_masses_by_direction_mₑ": {"at 12° from the normal to the bc plane": 0.41, "along b": 0.52, "at 12° from c": 0.53}, "electron_density_of_states_mass_mₑ": 0.48, "effective_density_of_conduction_states_at_300_K_per_cm3": 8.3e+18, "distance_to_the_next_conduction_band_of_its_spin_eV": 0.73, "hole_mass_mₑ": "over 50", "hole_masses_by_direction_mₑ": {"at 12° from the normal to the ab plane": "over 50", "along b": "over 50", "at 12° from a": "over 50"}, "hole_density_of_states_mass_mₑ": 49, "effective_density_of_valence_states_at_300_K_per_cm3": 8.5e+21, "distance_to_the_next_valence_band_of_its_spin_eV": 0.0}, "ground_state": {"method": "r²SCAN", "program": "dft", "energy_above_hull_meV_per_atom": 5, "magnetic_order": "antiferromagnetic"}, "notes_on_the_results": {"notes": ["Holes: 210 mₑ at 12° from the normal to the ab plane, 240 along b and 1300 at 12° from a, with a harmonic mean of 310. Their density-of-states mass, with all bands and valleys, is 48.6 mₑ. At the edge's own wavevector, the next band of its spin lies 0.03 eV lower. Among the states within 0.1 eV of the edge, that vertical distance falls to zero.", "The gap of these bands, 0.29 eV, is well under HSE06's, 2.00, so their edges may be other states than the real ones, or have other shapes.", "The magnetic cell is twice as large as the crystal's primitive cell. That folds the bands, so the next band can be the same one, brought from another wavevector."]}, "run_times": {"this_property": ["r²SCAN single point with band energies, 7 runs (16 atoms, 108 k-points, spin-polarised): from 17 s (bands at 43 k-points) to 4.9 min (bands at 320 k-points) on 16 vCPUs, summing to 10 min.", "BoltzTraP2, band interpolation and Boltzmann transport (16 atoms, 16 bands, 247 irreducible k-points): 16 s on 4 vCPUs (Intel Xeon).", "Together these used 2.7 vCPU-hours."]}}